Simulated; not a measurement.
{"property": "capture of carriers at a defect's level", "host": "α-quartz SiO₂", "formula": "SiO2", "space_group": "P3_221", "defect": "a vacancy of O next to an interstitial H", "symbol": "v_O–H_i", "level": "(+1/0)", "series": ["Capture at the levels of v_O–H_i in α-quartz SiO₂", "Capture at the (+1/0) level of v_O in α-quartz SiO₂, alone and with a neighbouring defect", "Capture at the (+1/0) level of H_i in α-quartz SiO₂, alone and with a neighbouring defect"], "method": "Every value is calculated by DFT, and not measured, in our plane-wave PAW DFT code. Each is under its method's name: the screened hybrid HSE06; DD-r²SCAN, which is r²SCAN with a share of 1/ε∞ = 0.417 of unscreened exact exchange; the middle-range hybrid HISS; or plain r²SCAN, whose gap is too narrow. The cell has 144 sites, on r²SCAN's lattice, with one mean-value k-point and smooth cutoffs centred on 510 eV (HSE06 and HISS) and 540 eV (DD-r²SCAN and r²SCAN). Each charge's start came from a search of many sites, shapes and spins in r²SCAN and HSE06, on an earlier build. HSE06 relaxed those starts. To find two states that a downhill path joins, one charge's structure is then given the other charge and relaxed. Each method relaxed both states at those spins, and followed each along the line through the minima, with closed shells kept unpolarised. Lower electronic states were searched for at both minima's structures, and not at the other points. The points take a looser SCF tolerance than the default, which moved a test's energy by under 0.2 meV. Where the carrier leaves its orbital on the defect, the difference of the two curves is extended as a straight line. Levels have Kumagai and Oba's correction (Phys. Rev. B 89, 195205), and count from that method's own band edges. The ions beyond the cell are added, as a second vibration that a point charge displaces, to the relaxation energies, Huang–Rhys factors, light, barriers and cross-sections. Cross-sections follow Alkauskas, Yan and Van de Walle (Phys. Rev. B 90, 075202), on each method's anharmonic curves. All take HSE06's electron–phonon coupling with the bands within 26 meV of the edge, uncorrected for the cell's charge, and a point charge's Sommerfeld factor at HSE06's harmonic mean mass. That analysis is by our own code. There is no spin–orbit coupling, dispersion term, vibrational entropy or narrowing of the gap by vibrations.", "lab_check": {"result": "This kind missed most of the marks that were set before it was compared with measurements. Only its levels passed. The figures are HSE06's, mostly for Si, Ge and GaN, and no gate oxide or silicon nitride was checked.", "levels": "Passed in HSE06 and DD-r²SCAN, and missed in the other two. 55 of 57 were found, and missed by 0.13 eV on average (10% of the gap), and by up to 0.67. DD-r²SCAN's missed by 0.13, HISS's by 0.18 and r²SCAN's by 0.28. Differences within a host missed by 0.14 eV, which is 90% of their mean size, though those over 0.2 eV had the right sign in 93% of pairs. The only three in oxides (Ga₂O₃ and ZnO) were all about 0.4 eV too shallow (34 to 71% of their depth). HSE06's gaps of GaN and AlN are 8% too narrow, and the other hybrids' 5 to 16% too wide. Oxides' gaps may be further off.", "relaxation_energies": "Missed. 20 were too large by 0.17 eV on average (53% of the measured mean), as an offset and not a factor, and the other hybrids' were larger still. In GaN about 0.07 eV of that comes from how the measured ones are defined. Changes within a host were good to 28%, and those over 0.1 eV had the right sign in 96% of pairs. Ten phonon energies were 37% too low, largely as they leave out the ions beyond the cell.", "light": "Missed. All 16 energies were too low, by 0.45 eV on average (17%; DD-r²SCAN's missed by 12% and HISS's by 11%) and by up to 1.3 in ZnO, though changes over 0.2 eV within a host all had the right sign. Ten widths in GaN were within 11% on average, but their order was unreliable.", "cross_sections": "Missed badly. 30 of 44 got a value. The 16 that release under three times their relaxation energy were off by a median factor of 10, and by up to 10⁵. The other 14 were off by a median factor of about 6,000, and by up to 10¹⁰ or more, nearly all too low, as were all 7 at attractive centres.", "barriers": "Missed. The cross-sections' own had a value for only 11, which missed by 0.02 eV on average, or as much as their size. Of the 16 classical barriers on the curves, 8 were under 0.1 eV, and the rest were 0.12 to 2.3 eV. So a high barrier or a small cross-section here doesn't show that the real capture is slow."}, "known_error": "A random sample, of 69 levels of 25 defects, was repeated in HSE06 in a cell about twice as large, at one k-point. In gaps over 2 eV the levels moved by 0.3% of the gap on average, the relaxation energies by 1.5% of their mean and the barriers by 5% of theirs. In narrower gaps those were 1.3%, 7% and 27%, the last mostly in a few cases. Cross-sections typically moved under twofold, but at worst by over 10⁵ (in Ge). By the later, fuller set of those repeats, about one in nine distances between the minima, and one in seven Huang–Rhys factors, moved by 10% or more. Searching 26 crossings in all coordinates changed their barriers by about 20% of their mean, and lowered 5 by over 0.1 eV. In a small cell, VASP's HSE06 repeated 172 sums of the two relaxation energies to 0.3% of their mean in the wider gaps, and to 0.5% in the narrower. In one more it ended in another electronic state, and was 55% higher. A barrier that rests on an extended curve is rough. Searching 61 defects again, with three times the random moves, found a lower state at 7 of their 183 stable charges (4%).", "definitions": "Q is the mass-weighted distance along the straight line from the higher charge's minimum (x = 0) to the lower's (x = 1). A charge's relaxation energy is its energy at the other's structure above its own minimum. Its phonon energy is from the cell's curvature along Q about that minimum, and its Huang–Rhys factor counts the phonons in its relaxation. A barrier on the curves is the least classical energy at which the two states meet, with the carrier at its band's edge. Tunnelling or a crossing off the line can make a real activation energy far lower, and a repulsive centre's field adds to it. Marcus's is (released − λ)²/4λ, for the mean relaxation energy λ, where the two are within twofold. A capture is inverted if it releases more than the final charge's relaxation energy. Light's energies are vertical ones, between the level and that band's edge. They're given where they lie in the gap and both charges keep the carrier on the defect, and don't show that it glows. A width is at half height, for a Gaussian. It takes one vibration along the line for all those in the cell, and so is narrower than they would give wherever soft and stiff ones both take part. A cross-section is for direct capture by many phonons alone, into one final structure, and is the coefficient over √(3kT/m), with the density-of-states mass. It leaves out capture through excited or hydrogen-like states, other vibrations, Auger capture and light, so a real one can be far larger. The carrier is taken to be in its band, though many oxides trap holes by themselves. A host's atom between the sites, with an empty site beside it, has sometimes just swung aside by about 1 Å, with its bonds whole. A small v is a vacancy.", "notes_with_values_in_HSE06_unless_they_name_another_method": ["Some of these results are doubtful; see the notes after them."], "band_gap_eV": {"HSE06": 7.82, "DD-r²SCAN": 10.58, "HISS": 8.97, "r²SCAN": 6.61}, "level_above_valence_band_eV": {"HSE06": 5.23, "DD-r²SCAN": 6.89, "HISS": 5.98, "r²SCAN": 4.28}, "distance_between_the_minima_u½Å": {"HSE06": 9.31, "DD-r²SCAN": 10.09, "HISS": 9.87, "r²SCAN": 9.18}, "longest_move_of_an_atom_Å": {"HSE06": 0.82, "DD-r²SCAN": 0.84, "HISS": 0.83, "r²SCAN": 0.81}, "part_of_each_relaxation_energy_from_ions_beyond_the_cell_eV": 0.33, "states": [{"charge": 1, "net_spin_μB": 0, "structure_in_HSE06": "One Si lies between the sites, with 4 O at 1.58 to 1.82 Å. One H lies on a 2-fold site of O, with 1 Si at 1.47 Å. A 4-fold site of Si is empty, 1.41 Å from the Si and 1.84 Å from the H. The two empty sites are 1.62 Å apart. Those two atoms are 3.25 Å apart.", "relaxation_energy_eV": {"HSE06": 2.92, "DD-r²SCAN": 3.14, "HISS": 3.11, "r²SCAN": 2.79}, "phonon_energy_meV": {"HSE06": 33, "DD-r²SCAN": 34, "HISS": 33, "r²SCAN": 32}, "Huang_Rhys_factor": {"HSE06": 81.0, "DD-r²SCAN": 86.0, "HISS": 86.0, "r²SCAN": 79.0}}, {"charge": 0, "net_spin_μB": 1, "structure_in_HSE06": "One H lies on a 2-fold site of O, with 1 Si at 1.45 Å.", "relaxation_is_a_rough_one_from_an_extended_curve_in": "HSE06, DD-r²SCAN, HISS and r²SCAN", "relaxation_energy_eV": {"HSE06": 3.46, "DD-r²SCAN": 4.23, "HISS": 4.09, "r²SCAN": 3.25}, "phonon_energy_meV": {"HSE06": 18, "DD-r²SCAN": 17, "HISS": 18, "r²SCAN": 18}, "Huang_Rhys_factor": {"HSE06": 180.0, "DD-r²SCAN": 230.0, "HISS": 220.0, "r²SCAN": 160.0}}], "electron_capture": {"reaction": "v_O–H_i(+1) + e⁻ → v_O–H_i(0)", "centre": "attractive", "energy_released_eV": {"HSE06": 2.6, "DD-r²SCAN": 3.69, "HISS": 2.99, "r²SCAN": 2.32}, "barrier_rests_on_an_extended_curve_in": "HSE06, DD-r²SCAN, HISS and r²SCAN", "barrier_on_the_curves_eV": {"DD-r²SCAN": 0.03}, "Marcus's_barrier_eV": {"HSE06": 0.03, "DD-r²SCAN": 0.0, "HISS": 0.03, "r²SCAN": 0.04}, "absorbed_light_that_frees_the_carrier_eV": {"HSE06": 5.51, "DD-r²SCAN": 6.83, "HISS": 6.1, "r²SCAN": 5.12}, "doubts_on_the_cross_section": "A value over 8.7e-14 cm² passes what s-wave scattering allows at 300 K, so it only shows that the capture is very fast.", "direct_multiphonon_cross_section_at_300_K_cm²": {"HSE06": 3.5e-14, "DD-r²SCAN": 4.2e-13, "HISS": 1.1e-14, "r²SCAN": 1.4e-14}, "its_range_among_the_hybrids_in_decades": 1.6, "in_HSE06": {"coupling_eV_per_u½Å": 0.02, "coupling_taken_at": "v_O–H_i(0)", "Sommerfeld_factor_at_300_K": 25.0, "coefficient_at_300_K_cm³_per_s": 5.9e-07, "cross_section_cm²": {"150 K": 1.6e-14, "450 K": 5e-14}, "its_activation_energy_near_300_K_eV": 0.03}}, "hole_capture": {"reaction": "v_O–H_i(0) + h⁺ → v_O–H_i(+1)", "centre": "neutral", "energy_released_eV": {"HSE06": 5.23, "DD-r²SCAN": 6.89, "HISS": 5.98, "r²SCAN": 4.28}, "barrier_on_the_curves_eV": {"HSE06": "not found, as the level stops moving", "DD-r²SCAN": "not found, as the level stops moving", "HISS": "not found, as the level stops moving"}, "Marcus's_barrier_eV": {"HSE06": 0.33, "DD-r²SCAN": 0.69, "HISS": 0.39, "r²SCAN": 0.13}, "emitted_light_eV": {"HSE06": 2.31, "DD-r²SCAN": 3.75, "HISS": 2.88, "r²SCAN": 1.49}, "its_width_at_0_K_eV": {"HSE06": 0.55, "DD-r²SCAN": 0.54, "HISS": 0.55, "r²SCAN": 0.54}, "direct_multiphonon_cross_section_at_300_K_cm²": {"r²SCAN": 1.4e-20}, "in_HSE06": {"coupling_eV_per_u½Å": 0.011, "coupling_taken_at": "v_O–H_i(0)", "Sommerfeld_factor_at_300_K": 1.0}}, "agreement_between_methods": {"the_level_lies": {"in the gap's upper half": "HSE06, DD-r²SCAN, HISS and r²SCAN"}, "the_electron's_capture_is": {"not inverted": "HSE06, DD-r²SCAN, HISS and r²SCAN"}, "the_hole's_capture_is": {"inverted": "HSE06, DD-r²SCAN, HISS and r²SCAN"}, "range_of_λ_among_the_hybrids_as_percent_of_its_mean": 14}, "atoms_in_HSE06": {"orbital_that_takes_the_carrier": "By Löwdin's projections at x = 0.43 and one k-point, which can make like atoms differ, it has 56% on Si1 (mostly s), 10% on O4 (mostly p), 7% on O1 (mostly p) and 6% on O2 (mostly p), and 2% on the half of the atoms that is furthest from the defect.", "bonds_and_near_distances_that_change_most_Å_from_+1_to_0": ["Si1–O4 1.817 → 2.936", "Si1–Si2 4.465 → 3.955", "Si4–O4 1.776 → 1.609", "Si3–O4 1.768 → 1.607", "O2–Si1 1.579 → 1.627", "Si1–O3 1.594 → 1.642", "O5–Si5 1.645 → 1.603"], "shortest_distances_between_a_vacancy's_neighbours_Å": ["Si–Si 4.47 → 3.96 (3.06 in the perfect crystal)"], "columns": "atom | place at x = 0, in Å from the defect's middle | move to x = 1, in Å | moments at x = 0 and 1, in μB | Bader charges likewise", "nearest_atoms": ["Si1 | -1.16 0.80 -1.30 | 0.15 -0.27 0.41 | 0.00 0.58 | 3.33 2.55", "H1 | 0.83 -0.52 0.90 | -0.04 -0.03 -0.09 | 0.00 0.00 | -0.69 -0.68", "Si2 | 1.19 -1.84 1.43 | 0.01 0.03 -0.02 | 0.00 0.00 | 3.23 3.22", "O1 | -1.51 1.44 0.10 | 0.46 -0.39 0.55 | 0.00 0.08 | -1.67 -1.68", "O2 | -1.55 -0.72 -1.38 | 0.32 -0.35 0.43 | 0.00 0.07 | -1.67 -1.68", "O3 | 0.36 1.00 -1.76 | 0.11 -0.16 0.20 | 0.00 0.07 | -1.67 -1.68", "O4 | -2.08 1.78 -2.52 | -0.34 0.16 -0.52 | 0.00 0.06 | -1.70 -1.69", "Si3 | -3.75 2.17 -2.09 | -0.06 0.00 -0.17 | 0.00 0.03 | 3.33 3.35", "Si4 | -1.26 2.42 -3.96 | -0.07 0.07 -0.13 | 0.00 0.01 | 3.33 3.35", "O5 | -4.63 2.49 -3.39 | -0.23 0.25 0.05 | 0.00 0.00 | -1.67 -1.68", "Si5 | -6.14 2.36 -4.01 | -0.14 0.08 0.00 | 0.00 0.00 | 3.35 3.35"]}, "curves_in_HSE06": {"columns": "x | Q in u½Å | the cell's energy in eV above its own minimum, of v_O–H_i(+1) | of v_O–H_i(0). Brackets mark a point that the curve leaves out, as one charge's electrons are changing their state there or before it, and a dash one that wasn't obtained.", "points": ["-0.36 | -3.36 | 2.672 | (4.934)", "-0.29 | -2.69 | 1.458 | (3.739)", "-0.21 | -1.94 | 0.636 | (2.931)", "-0.15 | -1.35 | 0.272 | (2.571)", "0.00 | 0.00 | 0.000 | (2.255)", "0.14 | 1.33 | 0.154 | (2.132)", "0.29 | 2.66 | 0.489 | 1.686", "0.43 | 3.99 | 0.892 | 1.098", "0.57 | 5.32 | 1.312 | 0.610", "0.71 | 6.65 | 1.731 | 0.267", "0.86 | 7.98 | 2.152 | 0.066", "1.00 | 9.31 | 2.585 | 0.000", "1.21 | 11.24 | 3.274 | 0.143", "1.42 | 13.23 | 4.143 | 0.615", "1.63 | 15.15 | 5.212 | 1.421", "1.83 | 17.05 | 6.593 | 2.623"]}, "host_crystal": {"primitive_cell_Å": ["4.9192 0.0000 0.0000", "-2.4596 4.2602 0.0000", "0.0000 0.0000 5.4160"], "supercell_matrix": [[-2, 1, 0], [-2, -3, 0], [2, 1, 2]], "nearest_image_Å": 13, "means_over_directions_in_r²SCAN": {"optical_permittivity": 2.4, "static_permittivity": 4.5, "mean_longitudinal_optical_phonon_meV": 124}, "masses_of_one_band_and_valley_in_HSE06": {"electron": {"density_of_states": 0.49, "harmonic_mean": 0.49}, "hole": {"density_of_states": 4.2, "harmonic_mean": 3.0}}}, "notes_on_the_results": {"notes_with_values_in_HSE06_unless_they_name_another_method": ["v_O–H_i(0) is never the lowest charge (a negative U), by at least 0.01 eV: +1 and -1 are equal at 5.20 eV from the valence band's edge.", "In HSE06, DD-r²SCAN and HISS the level stops moving along the line before it reaches the valence band. An excited state, which an extended curve may follow, or other motions could still take it there, so this doesn't show that holes are captured slowly.", "In HSE06, DD-r²SCAN, HISS and r²SCAN an atom moves by over 0.6 Å, so one straight vibration describes the change only roughly.", "A level that involves a strongly relaxed state can depend on the cell. "]}, "run_times": ["HSE06 relaxation and search for lower electronic states in our DFT code, 3 runs (144 atoms): 17 to 26 s each on one H100.", "HSE06 in our DFT code: both charges' relaxations, the points of both curves, and the searches for lower electronic states (144 atoms): 128 s on one H100.", "HSE06 relaxation of the perfect supercell, and band edges in the primitive cell, in our DFT code (144 atoms): 15 s on one H200.", "HSE06 electron–phonon couplings with the band edges in our DFT code (144 atoms): 77 s on one H100.", "DD-r²SCAN in our DFT code: both charges' relaxations, the points of both curves, and the searches for lower electronic states (144 atoms): 190 s on one H100.", "DD-r²SCAN relaxation of the perfect supercell, and band edges in the primitive cell, in our DFT code (144 atoms): 14 s on one H200.", "HISS in our DFT code: both charges' relaxations, the points of both curves, and the searches for lower electronic states (144 atoms): 173 s on one H100.", "HISS relaxation of the perfect supercell, and band edges in the primitive cell, in our DFT code (144 atoms): 24 s on one H200.", "r²SCAN in our DFT code: both charges' relaxations, the points of both curves, and the searches for lower electronic states (144 atoms): 562 s on 32 vCPUs (AMD EPYC 9755).", "r²SCAN relaxation of the perfect supercell, and band edges in the primitive cell, in our DFT code (144 atoms): 10 s on 32 vCPUs (AMD EPYC)."]}